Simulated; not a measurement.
{"formula": "BeO", "space_group": "P6_3mc", "property": "surface energy and band edges", "of": {"face": "(1 0 -1 0)", "termination": "BeO, with BeO at 0.78 Å beneath it as cut"}, "method": {"name": "r²SCAN on a slab, with HSE06 for the band edges that are marked so", "program": "dft", "known_error": "In our tests on ten faces, ionisation energies were on average 0.4 eV off in HSE06 and 0.8 in r²SCAN, and up to 1.1 and 1.7 too low (MgO), and seven faces' affinities 0.3 and 0.4 eV off on average, and up to 0.9 and 1.2; the surface energy is untested."}, "notes": ["The band edges are the crystal's own, and leave out the face's states in the gap.", "The cut breaks 17.0 Be–O (1.64 Å) bonds per nm², for the two new faces together.", "The slab is bare and stoichiometric. A learned potential (PET-OMat) chose its cut and starting positions, from which r²SCAN relaxed it, with its middle held. A reconstruction may have been missed.", "The remaining notes are on the crystal's structure and ground state.", "The gap in r²SCAN is typically 20 to 30% too narrow, by our tests."], "caution": "Some of these results are doubtful; see the notes after them.", "values": {"surface_energy_J_per_m2": 1.57, "ionisation_energy_eV": 7.6, "electron_affinity_eV": -0.95, "ionisation_energy_hse06_eV": 8.36, "electron_affinity_hse06_eV": -1.22, "gap_at_face_eV": 6.45, "filled_surface_states_above_valence_top_eV": 0.24, "empty_surface_states_below_conduction_bottom_eV": 1.86, "tensile_surface_stress_averaged_over_directions_N_per_m": -0.9, "outer_atoms_move_out_from_slab_middle_A": {"Be": -0.26, "O": -0.04}}, "measured": ["Measured on BeO (P63mc): electron affinity 1.5 eV."], "structure": {"cell": {"a": 2.69, "c": 4.37}, "sites": [["Be", "2b", "1/3", "2/3", 0], ["O", "2b", "1/3", "2/3", 0.3777]], "relaxed_in": "r²SCAN", "starting_structure": "a measured one from the Crystallography Open Database", "slab": {"atoms": 40, "thickness_A": 23.3, "surface_cell": {"a": 2.69, "b": 4.37, "gamma": 90.0}}}, "ground_state": {"method": "r²SCAN", "program": "dft", "energy_above_hull_meV_per_atom": 0, "magnetic_order": "none"}, "notes_on_the_results": {"notes": ["The gap is wider than any in our tests, so the band edges may be off by more than in those."]}, "run_times": {"this_property": ["The learned potential PET-OMat, screening and relaxations of candidate slabs, 3 runs (at most 128 atoms): from 30 s (1 face) to 2.9 min (12 faces) on 16 vCPUs (AMD EPYC), summing to 4.3 min.", "r²SCAN relaxation in a fixed cell, 6 runs (cell with vacuum): from 11 s (32 atoms, 16 k-points, 4 steps) to 62 s (48 atoms, 12 k-points, 4 steps) on 16 vCPUs (AMD EPYC), summing to 2.9 min.", "r²SCAN single point, 10 runs: from 1 s (4 atoms, 420 k-points) to 42 s (48 atoms, 25 k-points, cell with vacuum) on 4 vCPUs (AMD EPYC), summing to 2.3 min.", "r²SCAN single point, 2 runs (15 k-points, cell with vacuum): 19 s (48 atoms) and 34 s (72 atoms) on 16 vCPUs (AMD EPYC).", "r²SCAN single point with band energies, 3 runs (cell with vacuum): from 19 s (48 atoms, 25 k-points, bands at 33 k-points) to 52 s (40 atoms, 40 k-points, bands at 51 k-points) on 16 vCPUs (AMD EPYC), summing to 1.9 min.", "r²SCAN single point with band energies, 2 runs (4 atoms, bands at 1 k-point): 2 s (245 k-points) and 2 s (320 k-points) on 4 vCPUs (AMD EPYC).", "HSE06 single point, 4 runs: from 2 s (4 atoms, 245 k-points) to 2.3 min (48 atoms, 6 k-points, cell with vacuum) on 16 vCPUs, summing to 3.0 min.", "Together these used 3.6 vCPU-hours.", "These runs were for 3 cuts of its faces together."]}}